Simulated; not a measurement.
{"material": "amorphous SiO₂/largely crystalline HfO₂ with an oxide layer of 75% Zr and 25% Pm", "family": "dipole layers between amorphous silica and largely crystalline hafnia", "design": {"dopant": "Zr", "codopant": "Pm", "share": 25}, "added_cations_1e14_per_cm2": {"Pm": 1.81, "Zr": 5.44}, "method": "Learned potentials made this structure. NEP89 quenched the two films, and PET-MAD relaxed them, and then, with every mass set to 25 u, melted the middle of the stack at 5000 K, held it at 3200 K for 4.5 ps, cooled it to 1400 K in 9 ps and then to 100 K, and relaxed it. r²SCAN in our DFT code at 500 eV (PAW, Γ point, dipole correction) then relaxed it for up to 12 steps, towards 0.12 eV/Å. Atoms tagged 0 stayed where the potentials put them, and those tagged 2 moved as one body. The undoped stacks' and crystalline oxides' values were calculated beforehand in our DFT code, with the same PAW files. A threshold shift is the vacuum step of a blank, which is the same stack with a layer of HfO₂, less this stack's. The learned potential is poor for open 4f shells, so it melted La in place of Pm, and only the DFT relaxation tells the two apart. There Pm is trivalent, with its 4f electrons held in the core, so their levels are left out of the gap.", "check_against_measurements": "This method missed its check: for six elements, differences between mean shifts were 0.32 V off, where 0.25 was allowed and predicting no change gives 0.44. That supports a large change's direction, and not its size. The other quantities are unchecked. No measured shift was compared for Pm. No measured shift was compared for Zr.", "limits": "There is no silicon channel, gate metal or fixed charge, and the layer was put at the interface by hand. The potentials have no explicit long-range electrostatics. PET-MAD's energies favour large dipoles more than r²SCAN's do, so it probably exaggerates differences between layers. The slab's free faces can set its gap. The melt's height is fixed by an assumed volume for each oxide, which the added thickness mostly repeats.", "note": "This is one small glass. Its step scatters from glass to glass by 0.6 to 1.2 V, depending on the layer, so only the mean of many is a prediction. A state's shares are as our DFT code divides it among the atoms, and another division would give other shares.", "caution": "Some of these results are doubtful; see the notes after them.", "zero_of_the_shifts": "The blank only adds HfO₂ to HfO₂, which should shift nothing, yet its vacuum step lies 0.26 ± 0.05 V from that of the stack with no layer, for an unknown cause. So the zero of these shifts is unsure by about that much, and those from the blank were mostly more negative than the measured ones. This layer's mean shift is negative from the blank and positive from the stack with no layer, so the calculation doesn't show which way it moves a threshold.", "threshold_shift_of_all_cells_V": {"mean": -0.224, "standard_error": 0.069, "cells": 126, "mean_from_the_stack_with_no_layer": 0.037}, "r2SCAN": {"vacuum_step_hafnia_less_silica_eV": -1.054, "slab_gap_eV": 4.274, "highest_filled_state_shares": {"O": 0.95, "Si": 0.0, "Hf": 0.02, "Pm": 0.01, "Zr": 0.02}, "lowest_empty_state_shares": {"O": 0.39, "Si": 0.0, "Hf": 0.56, "Pm": 0.01, "Zr": 0.05}, "threshold_shift_V": -0.471, "largest_force_left_eV_per_angstrom": 0.358, "dopants": {"Pm": {"effective_coordination_number": 4.14, "oxygen_bond_angstrom": 2.267, "share_of_its_oxygens_on_Si": 0.57, "share_of_its_oxygens_on_Hf": 0.14}, "Zr": {"effective_coordination_number": 5.2, "oxygen_bond_angstrom": 2.086, "share_of_its_oxygens_on_Si": 0.52, "share_of_its_oxygens_on_Hf": 0.55}}, "Si_O_Si_bridges": 39, "oxygens_on_one_Si": 18, "O_O_bonds": 0}, "structure_from_the_learned_potentials": {"cell_angstrom": [10.5, 10.5, 29.0], "elements": "O Si Si O O O Si O O O O Si O Si Si O Si Si O O O Si Si O O O O O O O O O Si O O O Si Si O O O Si O O O O Si O Si O Si O O O O Si O O Si Si O O Si Si O O Si O Si O O O Hf O O Hf O O Hf O O O Hf Hf Hf O O Hf O O Hf O O Hf O O O Hf O O O O O O Hf Hf O O O O O O O O O O O Hf Hf O O O O O O Hf Hf O O Hf O O Hf Hf Hf O O O O Hf O Hf Hf Hf Pm O O Zr Zr O O O Zr O O Zr O O O Zr O O O Pm O O Zr", "tags": "11011110011110101111101110110111100101000000001100000110011111001001000012212211222112212211122211111112211121121222122111212212221122222111122111111111111111111111111", "positions_angstrom": [[1.479, 2.579, 9.514], [1.672, 8.051, 9.291], [0.545, 3.571, 8.732], [7.496, 9.218, 12.324], [8.174, 1.739, 9.728], [6.041, 4.073, 14.298], [3.72, 8.892, 11.21], [4.433, 6.752, 5.145], [5.133, 9.379, 5.641], [4.91, 8.962, 10.06], [4.799, 5.401, 9.402], [7.908, 3.04, 10.69], [4.254, 1.806, 15.533], [8.955, 9.348, 6.782], [5.872, 8.483, 15.681], [5.259, 4.156, 5.201], [10.035, 6.233, 10.365], [5.568, 0.964, 14.999], [9.737, 6.258, 11.947], [5.446, 0.944, 10.503], [3.807, 2.236, 12.193], [8.358, 6.497, 8.036], [2.759, 6.561, 13.179], [7.141, 4.118, 9.746], [3.593, 7.568, 12.175], [4.256, 7.725, 7.583], [8.647, 6.47, 9.599], [9.252, 3.544, 11.372], [6.817, 6.023, 7.959], [7.166, 8.588, 16.628], [6.999, 1.422, 15.6], [5.237, 9.91, 15.347], [5.724, 10.244, 9.395], [9.848, 2.943, 7.758], [9.446, 10.3, 7.996], [4.71, 7.556, 16.457], [4.066, 5.213, 5.579], [8.89, 10.082, 12.365], [5.896, 3.523, 7.612], [5.955, 1.586, 5.686], [10.474, 4.151, 5.469], [6.244, 3.152, 6.066], [1.408, 8.662, 7.819], [2.59, 8.597, 5.578], [10.284, 9.016, 5.856], [8.441, 7.936, 7.356], [4.817, 1.005, 12.039], [9.436, 10.299, 10.82], [6.064, 0.06, 6.3], [7.864, 3.404, 5.879], [1.165, 8.214, 6.286], [2.559, 4.74, 5.132], [1.379, 4.453, 7.635], [7.283, 9.835, 9.349], [8.929, 0.912, 13.304], [1.242, 4.994, 6.083], [0.971, 6.608, 6.115], [2.571, 6.665, 9.234], [7.137, 4.169, 13.134], [8.663, 0.198, 9.442], [5.726, 1.007, 13.373], [6.887, 3.016, 11.999], [9.262, 3.897, 6.544], [3.867, 6.323, 8.372], [2.383, 9.067, 10.304], [5.434, 0.229, 7.8], [4.122, 8.143, 5.984], [0.324, 7.573, 9.966], [6.134, 4.733, 8.673], [9.126, 5.378, 7.185], [7.634, 10.082, 6.143], [3.843, 5.244, 7.178], [2.126, 5.327, 15.936], [5.603, 7.666, 22.052], [5.602, 10.389, 21.858], [0.248, 2.371, 17.576], [9.103, 7.665, 22.05], [7.355, 5.179, 23.813], [0.077, 7.668, 18.314], [0.372, 3.895, 19.139], [9.105, 10.389, 21.859], [0.352, 2.738, 23.863], [9.103, 3.886, 23.44], [9.056, 4.856, 19.769], [9.276, 5.384, 15.992], [3.852, 5.18, 23.813], [9.101, 2.415, 22.05], [4.127, 7.514, 18.521], [3.852, 7.988, 23.865], [7.352, 2.738, 23.868], [9.241, 10.409, 19.656], [0.337, 1.135, 20.28], [9.225, 3.472, 16.652], [9.104, 9.135, 23.442], [0.354, 7.988, 23.864], [0.354, 10.43, 23.815], [9.431, 1.006, 18.072], [2.11, 5.088, 19.675], [8.603, 3.906, 13.979], [9.761, 8.914, 13.113], [7.412, 3.747, 19.585], [9.033, 6.077, 18.131], [0.669, 9.193, 19.494], [0.352, 5.18, 23.813], [2.104, 3.885, 23.44], [7.294, 7.303, 18.154], [3.454, 9.308, 18.994], [7.35, 0.641, 20.136], [7.353, 10.428, 23.815], [5.192, 1.352, 18.118], [1.236, 2.965, 12.515], [9.105, 5.139, 21.856], [3.838, 3.871, 19.266], [2.104, 10.388, 21.858], [5.604, 5.14, 21.857], [5.604, 2.415, 22.052], [3.848, 1.034, 20.326], [5.604, 3.886, 23.44], [7.352, 6.551, 22.339], [4.139, 4.537, 16.552], [8.792, 8.526, 18.909], [0.41, 6.309, 20.125], [2.104, 2.414, 22.05], [2.119, 1.439, 18.112], [3.853, 2.739, 23.866], [3.853, 1.299, 22.341], [5.726, 4.747, 19.827], [7.354, 7.987, 23.867], [2.102, 5.139, 21.857], [2.103, 9.135, 23.441], [1.883, 3.483, 16.653], [7.402, 6.248, 20.216], [0.352, 6.55, 22.339], [5.604, 9.136, 23.442], [0.352, 1.3, 22.34], [2.103, 7.666, 22.048], [3.853, 10.429, 23.816], [0.523, 4.706, 14.725], [3.792, 6.37, 20.242], [2.084, 0.137, 19.71], [2.459, 6.305, 18.052], [7.352, 1.3, 22.341], [3.852, 6.551, 22.339], [5.485, 0.043, 19.58], [2.111, 1.606, 14.227], [1.896, 5.551, 12.245], [5.628, 6.036, 18.356], [8.016, 7.42, 13.148], [3.788, 2.595, 17.488], [7.275, 5.807, 16.359], [3.63, 5.671, 14.258], [0.271, 4.864, 9.824], [8.782, 2.025, 15.011], [0.472, 6.229, 16.71], [1.582, 10.04, 14.259], [5.461, 5.555, 15.48], [9.198, 6.978, 14.682], [0.11, 1.57, 15.626], [7.187, 5.672, 12.568], [10.494, 4.434, 12.771], [3.894, 10.155, 12.181], [6.236, 7.512, 14.402], [5.888, 8.585, 19.048], [2.805, 3.751, 10.922], [0.211, 8.827, 16.734], [1.803, 7.197, 14.345], [0.434, 8.597, 14.79]]}, "structure_after_r2SCAN": {"cell_angstrom": [10.5, 10.5, 29.0], "elements": "O Si Si O O O Si O O O O Si O Si Si O Si Si O O O Si Si O O O O O O O O O Si O O O Si Si O O O Si O O O O Si O Si O Si O O O O Si O O Si Si O O Si Si O O Si O Si O O O Hf O O Hf O O Hf O O O Hf Hf Hf O O Hf O O Hf O O Hf O O O Hf O O O O O O Hf Hf O O O O O O O O O O O Hf Hf O O O O O O Hf Hf O O Hf O O Hf Hf Hf O O O O Hf O Hf Hf Hf Pm O O Zr Zr O O O Zr O O Zr O O O Zr O O O Pm O O Zr", "tags": "11011110011110101111101110110111100101000000001100000110011111001001000012212211222112212211122211111112211121121222122111212212221122222111122111111111111111111111111", "positions_angstrom": [[1.526, 2.566, 9.442], [1.664, 8.047, 9.288], [0.545, 3.571, 8.732], [7.557, 9.027, 12.259], [8.079, 1.663, 9.506], [6.208, 3.455, 14.286], [3.737, 8.848, 11.103], [4.433, 6.752, 5.145], [5.133, 9.379, 5.641], [4.922, 8.892, 9.964], [4.79, 5.381, 9.404], [7.942, 2.914, 10.532], [4.295, 1.55, 15.154], [8.955, 9.348, 6.782], [5.869, 8.255, 15.232], [5.259, 4.156, 5.201], [10.055, 6.183, 10.34], [5.694, 0.742, 14.765], [9.702, 5.993, 11.893], [5.503, 0.867, 10.39], [3.978, 2.138, 12.125], [8.358, 6.497, 8.036], [2.899, 6.313, 12.836], [7.143, 4.105, 9.747], [3.632, 7.444, 11.914], [4.256, 7.725, 7.583], [8.662, 6.492, 9.598], [9.354, 3.285, 11.155], [6.817, 6.023, 7.959], [7.226, 8.36, 16.092], [7.094, 1.096, 15.466], [5.225, 9.695, 15.01], [5.758, 10.153, 9.324], [9.848, 2.943, 7.758], [9.446, 10.3, 7.996], [4.746, 7.298, 15.984], [4.066, 5.213, 5.579], [8.955, 9.874, 12.323], [5.896, 3.523, 7.612], [5.955, 1.586, 5.686], [10.474, 4.151, 5.469], [6.244, 3.152, 6.066], [1.408, 8.662, 7.819], [2.59, 8.597, 5.578], [10.284, 9.016, 5.856], [8.441, 7.936, 7.356], [4.953, 0.895, 11.928], [9.398, 10.329, 10.798], [6.064, 0.06, 6.3], [7.864, 3.404, 5.879], [1.165, 8.214, 6.286], [2.559, 4.74, 5.132], [1.379, 4.453, 7.635], [7.303, 9.702, 9.302], [9.105, 0.551, 13.425], [1.242, 4.994, 6.083], [0.971, 6.608, 6.115], [2.562, 6.67, 9.202], [7.312, 3.695, 13.153], [8.636, 0.137, 9.404], [5.964, 0.792, 13.158], [7.024, 2.742, 11.87], [9.262, 3.897, 6.544], [3.867, 6.323, 8.372], [2.383, 9.11, 10.247], [5.434, 0.229, 7.8], [4.122, 8.143, 5.984], [0.354, 7.541, 10.035], [6.134, 4.733, 8.673], [9.126, 5.378, 7.185], [7.634, 10.082, 6.143], [3.843, 5.244, 7.178], [2.346, 5.203, 15.61], [5.796, 7.466, 21.481], [5.794, 10.189, 21.287], [0.554, 2.165, 17.436], [9.295, 7.465, 21.479], [7.547, 4.979, 23.242], [0.251, 7.479, 17.884], [0.51, 3.672, 18.95], [9.298, 10.189, 21.288], [0.545, 2.539, 23.292], [9.295, 3.686, 22.869], [9.177, 4.616, 19.236], [9.467, 5.098, 15.666], [4.044, 4.98, 23.242], [9.293, 2.215, 21.479], [4.316, 7.307, 18.025], [4.044, 7.788, 23.294], [7.545, 2.538, 23.298], [9.386, 10.219, 19.032], [0.488, 1.016, 19.532], [9.447, 3.29, 16.592], [9.297, 8.936, 22.871], [0.546, 7.788, 23.294], [0.546, 10.23, 23.245], [9.496, 0.774, 17.344], [2.283, 4.845, 19.106], [8.821, 3.484, 13.889], [9.855, 8.61, 12.82], [7.555, 3.515, 19.096], [9.209, 5.903, 17.66], [0.775, 9.012, 19.099], [0.544, 4.98, 23.242], [2.296, 3.686, 22.869], [7.457, 7.092, 17.615], [3.635, 9.111, 18.425], [7.547, 0.448, 19.574], [7.545, 10.228, 23.244], [5.41, 1.24, 17.66], [1.393, 2.706, 12.311], [9.297, 4.939, 21.285], [4.051, 3.662, 18.836], [2.296, 10.188, 21.287], [5.796, 4.94, 21.286], [5.796, 2.215, 21.482], [4.021, 0.815, 19.778], [5.796, 3.686, 22.869], [7.545, 6.351, 21.769], [4.3, 4.344, 16.049], [8.938, 8.364, 18.336], [0.646, 6.16, 19.584], [2.296, 2.214, 21.48], [2.378, 1.167, 17.593], [4.045, 2.539, 23.295], [4.045, 1.099, 21.77], [5.887, 4.548, 19.294], [7.546, 7.787, 23.296], [2.294, 4.939, 21.286], [2.296, 8.935, 22.87], [2.02, 3.595, 16.836], [7.582, 6.046, 19.672], [0.544, 6.35, 21.768], [5.796, 8.936, 22.871], [0.544, 1.1, 21.769], [2.295, 7.466, 21.478], [4.045, 10.23, 23.246], [0.719, 4.442, 14.478], [3.985, 6.148, 19.706], [2.289, -0.136, 19.159], [2.645, 6.162, 17.558], [7.544, 1.1, 21.771], [4.045, 6.351, 21.768], [5.669, -0.142, 19.034], [2.262, 1.19, 13.843], [1.955, 5.348, 11.925], [5.806, 5.844, 17.841], [8.12, 7.18, 12.955], [3.967, 2.456, 17.039], [7.444, 5.56, 15.907], [3.874, 5.351, 13.707], [0.249, 4.835, 9.777], [9.019, 1.592, 15.204], [0.636, 6.134, 16.273], [1.635, 9.669, 13.779], [5.694, 5.285, 14.886], [9.312, 6.803, 14.472], [0.569, 1.584, 15.377], [7.178, 5.281, 12.837], [10.604, 4.105, 12.572], [3.959, 10.086, 12.104], [6.22, 7.291, 13.963], [6.069, 8.398, 18.519], [2.918, 3.54, 10.833], [0.485, 8.753, 16.39], [2.04, 6.88, 14.102], [0.581, 8.251, 14.492]]}, "notes_on_the_results": {"known_limit": "Where our DFT code holds a lanthanide's 4f shell in the core, it uses pslibrary's PAW files with an added f projector. That projector was set by agreement with VASP, so a repeat in VASP isn't wholly independent. "}, "run_times": ["melt and quench of 2 cells with the learned potential PET-MAD, 64 runs (167 atoms): 2,367 to 5,759 s each on 4 vCPUs (AMD EPYC, Intel Xeon).", "r²SCAN relaxation in our DFT code, 127 runs (167 atoms): 127 to 958 s each on 16 vCPUs (AMD EPYC, Intel Xeon).", "HSE06 single point in our DFT code, 4 runs (167 atoms): 510 to 1,216 s each on 16 vCPUs (AMD EPYC, Intel Xeon)."]}